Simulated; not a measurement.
{"formula": "Fe2O(SO4)2", "space_group": "C2/m", "property": "lattice thermal conductivity", "of": {"temperature_K": 300}, "method": {"name": "harmonic phonons by finite displacements in r²SCAN+U", "program": "Our DFT code for the forces and phonopy 4.13 for the interpolation, with our own scripts for the force constants and sums", "known_error": "In our tests of r²SCAN, 11 of 136 crystals with a measured structure had an imaginary mode, and in 7 crystals whose lowest mode was at 20i to 73i cm⁻¹, VASP's lay within 9 cm⁻¹ of it."}, "notes": ["Its magnetic state has less symmetry than its space group, as has any distortion that comes with it, which can split modes, and where it makes two kinds of one named point, the softer is listed.", "Wavevectors q are in the reciprocal axes of the conventional cell.", "The remaining notes are on the crystal's structure and ground state.", "In our tests on oxides, the gap in r²SCAN with a U missed measured ones by 0.5 eV on average, and was about as often too wide as too narrow.", "r²SCAN+U can choose the wrong magnetic order, or give one to a crystal that really has none."], "caution": "Some of these results are doubtful; see the notes after them.", "values": {"conductivity_W_per_m_K": null}, "structure": {"cell": {"a": 12.9, "b": 6.359, "c": 10.021, "beta": 130.92}, "sites": [["Fe", "4i", 0.0517, 0, 0.4056], ["Fe", "4i", 0.3009, 0, 0.8549], ["S", "4i", 0.1644, 0, 0.0314], ["S", "4i", 0.3922, 0, 0.6267], ["O", "4i", 0.0328, 0, 0.8499], ["O", "4i", 0.124, 0, 0.6474], ["O", "4i", 0.2423, 0, 0.4844], ["O", "4i", 0.2804, 0, 0.0326], ["O", "4i", 0.4271, 0, 0.8023], ["O", "8j", 0.047, 0.3155, 0.3865], ["O", "8j", 0.1745, 0.1864, 0.1262]], "relaxed_in": "r²SCAN+U (U = 2.5 eV on Fe)", "starting_structure": "a calculated one from the Materials Cloud three-dimensional crystals database, as copied in the data set Massive Atomic Diversity"}, "ground_state": {"method": "r²SCAN+U", "program": "our DFT code", "energy_above_hull_meV_per_atom": 5, "magnetic_order": "antiferromagnetic"}, "notes_on_the_results": {"notes": ["No conductivity was calculated, since the Boltzmann equation needs every phonon to be real.", "There are imaginary modes at 3 of the 10 wavevectors that were calculated. The lowest calculated mode is 18i cm⁻¹ at q = (1/2, 0, −1/2). It has 79% of its kinetic energy on O and 16% on Fe. O moves furthest. So the crystal would probably distort at 0 K, unless zero-point motion prevents it. Heat can make such a structure stable, which harmonic phonons can't show."]}, "run_times": {"this_property": ["Our DFT code, r²SCAN+U single point, 474 runs (spin-polarised): from 67 s (52 atoms, 48 k-points) to 10 min (208 atoms, 12 k-points) on 16 vCPUs (AMD EPYC), summing to 26 h.", "Our DFT code, PBEsol+U single point, 2 runs (52 atoms, spin-polarised): 16 s (18 k-points) and 33 s (72 k-points) on 16 vCPUs (AMD EPYC).", "Our DFT code, PBEsol+U relaxation (52 atoms, 18 k-points, spin-polarised, 8 steps): 31 s on 16 vCPUs (AMD EPYC).", "Our DFT code, PBEsol+U single point with band energies, 3 runs (52 atoms, 72 k-points, spin-polarised): from 53 s (bands at 15 k-points) to 1.7 min (bands at 84 k-points) on 16 vCPUs (AMD EPYC), summing to 3.9 min.", "Our DFT code, PBEsol+U DFPT permittivity and Born charges with their ground state (52 atoms, 30 k-points, 48-point k-mesh for the field's response in a reduced basis, spin-polarised): 13 min on 32 vCPUs (AMD EPYC).", "phonopy, phonon spectrum and thermal properties from given force constants (26 atoms): 15 s on 4 vCPUs (AMD EPYC).", "phonopy, phonon density of states from given force constants (26 atoms): 7 s on 4 vCPUs (AMD EPYC).", "Together these used 419 vCPU-hours."]}}